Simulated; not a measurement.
{"formula": "SrCa2Te3", "space_group": "Immm", "property": "point defect", "of": {"defect": "Ca vacancy"}, "method": {"name": "r²SCAN+rVV10 supercell at one k-point, searched from several starting structures in PBEsol, corrected for its size, and set against HSE06's band edges", "program": "VASP 6.6.1, with our DFT code for the band edges and the permittivity, and pydefect 0.10.1 for the correction", "known_error": "This sort of defect wasn't checked systematically, but donors' levels deeper than 0.1 eV were 0.4 eV from measured ones on average, and anion vacancies' 0.6 eV, and localised holes were up to 0.8 eV too deep; formation energies were 0.5 eV off for Schottky and Frenkel pairs, nearly all in halides, and a like calculation of neutral oxygen vacancies was 0.8 eV off."}, "notes": ["Charges from +4 to −2 were calculated, in a supercell of 48 atoms whose images lie 11.2 Å apart. There, at one mean-value k-point, away from Γ, VASP relaxed 53 defect structures with PBEsol, and then, with r²SCAN+rVV10, the best at each charge that the defect held. A relaxation stops, often at its first step in the second functional, once it is predicted to gain under 4 meV more in the first or 8 meV in the second, and that gain is counted. One that runs out of steps may have up to 50 meV left. The size correction (after Kumagai and Oba) uses a static permittivity of 11.0 to 11.6 by axis.", "At a charge of 0 or above, the vacancy's holes can bond the anions around it in many ways. So further starting structures brought those anions together, or moved one towards the empty site. The most promising new structures, if any, were also relaxed in r²SCAN+rVV10, and count where it finds them clearly lower. A still lower one isn't ruled out.", "The remaining notes are on the crystal's structure and ground state.", "The gap in r²SCAN+rVV10 is typically 20 to 30% too narrow, by our tests.", "With spin–orbit coupling a gap in r²SCAN+rVV10 is usually too narrow, so it needn't be nearer the real one than the gap without."], "caution": "Some of these results are doubtful; see the notes after them.", "values": {"host_band_gap_eV": 2.33, "stable_charges": null, "transition_levels": [{"charges": "0/-1", "above_valence_band_eV": null, "below_conduction_band_eV": null}, {"charges": "-1/-2", "above_valence_band_eV": 0.56, "below_conduction_band_eV": 1.77, "kind": "hole localised at the defect"}], "formation_energy_with_fermi_level_at_valence_band_top_eV": {"+2": 1.72, "0": null, "-1": 2.55, "-2": 3.1}, "formation_energy_with_fermi_level_in_mid_gap_eV": 0.78, "growth_for_these_energies": {"favours_the_defect": "most", "chemical_potentials_from_elements_at_0_K_eV": {"Ca": -3.85}, "in_equilibrium_with": ["the phases into which the crystal would decompose, in its place", "elemental Te", "solid CaTe from the Materials Project"]}, "opposite_growth": {"chemical_potentials_from_elements_at_0_K_eV": {"Ca": 0.0}, "in_equilibrium_with": ["the phases into which the crystal would decompose, in its place", "elemental Ca"], "adds_to_formation_energy_eV": 3.85}, "unpaired_electrons": {"-1": 1, "-2": 0}, "capture_of_a_carrier": {"charge_before": -1, "captures": "electron", "zero_phonon_line_eV": 1.77, "relaxation_energy_eV": 0.31, "mean_phonon_energy_meV": 19, "huang_rhys_factor": 16.2, "classical_barrier_to_nonradiative_capture_eV": 1.72, "emission_peak_if_radiative_eV": 1.46, "emission_width_at_300_K_eV": 0.31}}, "structure": {"cell": {"a": 4.561, "b": 6.472, "c": 13.688}, "sites": [["Sr", "2a", 0, 0, 0], ["Ca", "4i", 0, 0, 0.3345], ["Te", "2d", 0.5, 0, 0.5], ["Te", "4j", 0.5, 0, 0.1738]], "relaxed_in": "r²SCAN+rVV10", "starting_structure": "a calculated one from the Alexandria database"}, "ground_state": {"method": "r²SCAN+rVV10", "program": "our DFT code", "energy_above_hull_meV_per_atom": 11, "magnetic_order": "none"}, "notes_on_the_results": {"notes": ["Aligned by the mean electrostatic potential, HSE06's valence-band top lies 0.24 eV below r²SCAN+rVV10's, and its conduction-band bottom 0.16 eV above r²SCAN+rVV10's, whose gap is 1.92 eV with the supercell's settings. These values leave out spin–orbit coupling, which narrows the ground state's gap by 0.27 eV. Unless it is said below, a deep level stays put while those edges move, so its depth changes by that edge's shift.", "The level (0/−1) isn't given: a further hole may well be held like the one before it, but this method can't show how deeply. At the level (−1/−2) the hole is localised on a single Te (one with 3 Ca and 2 Sr neighbours). Its energy is taken from the orbital that it empties, in the distorted cell with that orbital filled, since r²SCAN would spread it out, and moves with the valence-band top from r²SCAN to HSE06.", "At a charge of −2, its 6 nearest Te (at first 3.17 to 3.24 Å away) move about 0.05 Å outwards. At a charge of +2, one Te atom nearby moves 2.6 Å, into the empty site, and then has 4 Te at 3.03 to 3.12 Å. At a charge of −1 the defect has the localised hole. 52% of its orbital is on one Te, with 11% on another Te, 4.5 Å away. The first Te's 3 bonds to Ca, of 3.12 to 3.19 Å, lengthen by 0.09 Å, and its 2 bonds to Sr, of 3.24 Å, lengthen by between 0.11 and 0.15 Å.", "At a charge of 0 it or the atoms near it can rearrange, but the best such structure that was found misses being stable by 0.40 eV where it comes nearest: its 6 nearest Te (at first 3.17 to 3.24 Å away) move by up to 0.2 Å outwards and 0.7 Å inwards, and two Te have formed a bond of 2.86 Å.", "These energies put the crystal 11 meV per atom above its competing phases of other formulas, which is within the functional's error, so it is taken as level with them, which narrows the chemical potentials' range or fixes them.", "At a charge of −1 the defect can capture an electron from the conduction-band bottom, which frees 1.77 eV. The atoms then move, by 2.4 amu^½ Å in mass-weighted distance, and give 0.31 eV to phonons, so the emission peaks at 1.46 eV. Of that relaxation, 0.14 eV is the correction for the cell's size, mostly for the ions' polarisation beyond it. The motion and its forces are only those within the cell. By the forces that set off that motion, the phonons' mean energy is 19 meV, and so the Huang–Rhys factor is 16. That makes the band 0.18 eV wide at half its height in the cold, and 0.31 eV at 300 K. The two states' parabolas cross 1.7 eV up, which is the classical barrier to capture without light. Any error in HSE06's gap passes into these energies. Stiff modes rule the phonons' mean energy, so the Huang–Rhys factor is a lower bound. In our tests in GaN, this method's emission peaks were 0.15 to 0.9 eV too low.", "These further numbers aren't settled. By r²SCAN+rVV10's own states, at +4, +3, +2, +1, 0, −1 and −2, without the trapped one, the metastable (0/−1) lies 0.23 eV above the valence-band top, and (+2/−2) lies 0.35 eV above the valence-band top. A carrier in a wide orbital is counted from its band edge there, and moves with it from r²SCAN to HSE06. The energy of so spread a hole depends on the cell. At its one k-point, the perfect crystal's highest filled level lies 0.31 eV below the valence-band top.", "Whether a charge more positive than 0 is stable isn't known, since that turns on an energy that this method can't give.", "These numbers aren't settled, and are only for information. The charges that came out stable are +2, −1 and −2. With the Fermi level at the valence-band top, the formation energy came out at 2.58 eV at a charge of +4, 2.06 eV at +3, 2.54 eV at +1 and 2.50 eV or less at 0. A bound isn't a run's energy, but that of the next charge with a weakly bound carrier added. Counted from the valence-band top, the runs put the level (+2/−1) at 0.28 eV.", "With the Fermi level less than 0.78 eV below the conduction-band bottom its energy is below zero, so it would form until it had pushed the Fermi level back.", "At a charge of +2 it has in effect become Te on Ca's site beside a vacancy of Te. No barrier to that change was calculated, so a plain vacancy may persist, with other levels. Only the nearest neighbours are listed, so longer bonds may be left out."]}, "run_times": {"this_property": ["Our DFT code, r²SCAN single point, 2 runs (6 atoms): 6 s (48 k-points) and 11 s (192 k-points) on 4 vCPUs (AMD EPYC).", "Our DFT code, r²SCAN single point with band energies, 3 runs (6 atoms, 48 k-points): from 11 s (bands at 18 k-points) to 15 s (bands at 38 k-points) on 4 vCPUs (AMD EPYC), summing to 39 s.", "Our DFT code, HSE06 single point with band energies (6 atoms, 48 k-points, bands at 2 k-points): 47 s on 16 vCPUs (Intel Xeon).", "Our DFT code, r²SCAN single point with band energies (6 atoms, 135 k-points, bands at 4 k-points): 7 s on 4 vCPUs (Intel Xeon).", "Our DFT code, r²SCAN DFPT Γ-point phonons, permittivity and Born charges with their ground state (6 atoms, 72 k-points, further k-points of its own for the field's response): 32 s on 16 vCPUs (Intel Xeon).", "pydefect, finite-size charge corrections, 54 runs: 1 to 5 s each on 4 vCPUs, summing to 2.4 min.", "Its runs, timed or not, include those on the perfect crystal, and any on an element, but not those behind its hull of competing phases."]}}